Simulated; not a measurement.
{"formula": "Zn2Ni11O13", "space_group": "Immm", "property": "electronic permittivity and Born charges", "method": {"name": "HSE06 perturbation theory, with the ions held, on the structure from r²SCAN+U (U = 2.4 eV on Ni), in its magnetic order and averaged over that order's domains", "program": "dft", "known_error": "In our tests of HSE06 on 15 magnetic insulators, beside four in which it gave no value or didn't finish, the electronic permittivity was typically 6% from the measured one, and no crystal's mean error was much over 10%, except in two compounds of Eu, whose values were 20 and 51% too high."}, "notes": ["The indices and the reflectance, at normal incidence, hold well below the gap and above the vibrations, and the polarisability is by Clausius and Mossotti's relation. A single permittivity is a mean over directions, and the single index and the reflectance follow from the mean electronic permittivity. The principal indices are listed lowest first, and the birefringence is their spread.", "Tensors have x along a and y in the plane of a and b, and a Born tensor is that of the atom at its site's listed position, with a row for each direction of the field. An element's sites are numbered in the structure's order.", "The structure's stability wasn't tested in HSE06.", "The remaining notes are on the crystal's structure and ground state.", "In our tests on oxides of divalent Mn or Ni, the gap in r²SCAN with a U was mostly too narrow, by up to 1.8 eV.", "r²SCAN+U can choose the wrong magnetic order, or give one to a crystal that really has none."], "caution": "Some of these results are doubtful; see the notes after them.", "structure": {"cell": {"a": 2.967, "b": 4.193, "c": 38.604}, "sites": [["Zn", "4i", 0, 0, 0.1537], ["Ni", "2a", 0, 0, 0], ["Ni", "4i", 0, 0, 0.0764], ["Ni", "4i", 0, 0, 0.231], ["Ni", "4i", 0, 0, 0.3076], ["Ni", "4i", 0, 0, 0.3851], ["Ni", "4i", 0, 0, 0.4617], ["O", "2d", 0.5, 0, 0.5], ["O", "4j", 0.5, 0, 0.0382], ["O", "4j", 0.5, 0, 0.1144], ["O", "4j", 0.5, 0, 0.193], ["O", "4j", 0.5, 0, 0.2694], ["O", "4j", 0.5, 0, 0.3463], ["O", "4j", 0.5, 0, 0.4234]], "relaxed_in": "r²SCAN+U (U = 2.4 eV on Ni)", "starting_structure": "a calculated one from the Materials Project"}, "values": {"electronic_permittivity": 4.98, "refractive_index": 2.23, "principal_refractive_indices": [2.227, 2.23, 2.236], "birefringence": 0.009, "reflectance_below_the_gap": 0.145, "electronic_polarisability_Å3_per_formula_unit": 32.7, "electronic_permittivity_tensor": [[4.97, 0, 0], [0, 5.0, 0], [0, 0, 4.96]], "born_charges_e": [{"site": "Zn", "mean": 2.48, "tensor": [[2.4, 0, 0], [0, 2.44, 0], [0, 0, 2.59]]}, {"site": "Ni1", "mean": 2.18, "tensor": [[2.23, 0, 0], [0, 2.2, 0], [0, 0, 2.11]]}, {"site": "Ni2", "mean": 2.17, "tensor": [[2.21, 0, 0], [0, 2.2, 0], [0, 0, 2.11]]}, {"site": "Ni3", "mean": 2.18, "tensor": [[2.21, 0, 0], [0, 2.2, 0], [0, 0, 2.12]]}, {"site": "Ni4", "mean": 2.18, "tensor": [[2.2, 0, 0], [0, 2.16, 0], [0, 0, 2.19]]}, {"site": "Ni5", "mean": 2.19, "tensor": [[2.2, 0, 0], [0, 2.16, 0], [0, 0, 2.2]]}, {"site": "Ni6", "mean": 2.19, "tensor": [[2.23, 0, 0], [0, 2.21, 0], [0, 0, 2.14]]}, {"site": "O1", "mean": -2.19, "tensor": [[-2.23, 0, 0], [0, -2.21, 0], [0, 0, -2.13]]}, {"site": "O2", "mean": -2.18, "tensor": [[-2.22, 0, 0], [0, -2.21, 0], [0, 0, -2.11]]}, {"site": "O3", "mean": -2.27, "tensor": [[-2.22, 0, 0], [0, -2.33, 0], [0, 0, -2.27]]}, {"site": "O4", "mean": -2.27, "tensor": [[-2.22, 0, 0], [0, -2.33, 0], [0, 0, -2.27]]}, {"site": "O5", "mean": -2.19, "tensor": [[-2.22, 0, 0], [0, -2.21, 0], [0, 0, -2.14]]}, {"site": "O6", "mean": -2.27, "tensor": [[-2.35, 0, 0], [0, -2.08, 0], [0, 0, -2.39]]}, {"site": "O7", "mean": -2.2, "tensor": [[-2.23, 0, 0], [0, -2.21, 0], [0, 0, -2.16]]}]}, "ground_state": {"method": "r²SCAN+U", "program": "dft", "energy_above_hull_meV_per_atom": 18, "magnetic_order": "antiferromagnetic"}, "notes_on_the_results": {"notes": ["Those differ slightly, which adds to the error of any difference between the runs, and can by itself fail a check.", "The field's k-mesh was a little too coarse. So HSE06's response is corrected by half of the change that PBEsol+U shows from that mesh to a converged one, since HSE06's electronic permittivity changed by about that share in our tests. Uncorrected, the mean electronic permittivity is 4.94."]}, "run_times": {"this_property": ["HSE06 single point (52 atoms, 9 k-points, spin-polarised): 73 s on 16 vCPUs (AMD EPYC).", "HSE06 DFPT permittivity and Born charges with their ground state (52 atoms, 9 k-points, spin-polarised): 60 min on 32 vCPUs (AMD EPYC).", "PBEsol+U single point (52 atoms, 20 k-points, spin-polarised): 80 s on 4 vCPUs (Intel Xeon Platinum 8259CL).", "PBEsol+U single point (52 atoms, 120 k-points, spin-polarised): 51 s on 16 vCPUs (AMD EPYC).", "PBEsol+U single point with band energies, 2 runs (52 atoms, 120 k-points, spin-polarised): 65 s (bands at 29 k-points) and 1.9 min (bands at 70 k-points) on 16 vCPUs (AMD EPYC).", "PBEsol+U DFPT permittivity and Born charges with their ground state (52 atoms, 9 k-points, spin-polarised): 9.2 min on 16 vCPUs (AMD EPYC).", "PBEsol+U DFPT permittivity and Born charges with their ground state (52 atoms, 60 k-points, further k-points of its own for the field's response, spin-polarised): 4.9 min on 16 vCPUs (AMD EPYC).", "Together these used 37 vCPU-hours."]}}